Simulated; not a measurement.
{"formula": "RbBr", "space_group": "Pm-3m", "property": "Seebeck coefficient against doping and temperature", "of": {"carriers": "electrons"}, "method": {"name": "Boltzmann equation at a constant relaxation time, on r²SCAN's bands with spin–orbit coupling and without rVV10", "program": "The DFT code and BoltzTraP2 26.3.1", "known_error": "In our only tests with gaps over 1 eV in r²SCAN, on three oxides and TiCoSb, whose gaps reach 2.2 eV, it fell short of all 14 measured coefficients, typically by a third."}, "notes": ["BoltzTraP2 interpolated the bands from 148 k-points that symmetry leaves distinct, and misses further points near the edges by about 1 meV.", "Each mass is that of one parabolic band with as many electrons and the same conductivity or Seebeck coefficient.", "While one sign of carrier conducts, the coefficient depends on how the relaxation time changes with energy, and not on its length. The second set of values has scattering in proportion to the density of states, which in doped crystals missed measurements by more, nearly always falling short, and sometimes had the wrong sign.", "The highest power factor is sought among the dopings of 10¹⁷ to 10²¹ per cm³ that give the coefficient the carriers' own sign, and leave the Fermi level within 0.5 eV of the gap.", "Doping only moves the Fermi level in the static crystal's bands, which is crude at 10²¹ per cm³. Phonon drag and polarons are left out, and whether the crystal can be so doped or so heated isn't calculated.", "The remaining notes are on the crystal's structure and ground state.", "The gap of a halide in r²SCAN+rVV10 is typically 25 to 35% too narrow, by our tests."], "caution": "Some of these results are doubtful; see the notes after them.", "values": {"net_doping_per_cm3": [1e+18, 1e+19, 1e+20, 1e+21], "seebeck_coefficient_microvolt_per_K": {"300 K": [-350, -165, -46, null], "600 K": [-440, -246, -89, null], "900 K": [-493, -298, -125, null]}, "seebeck_coefficient_with_scattering_by_density_of_states_microvolt_per_K": {"300 K": [-301, -126, -27, null], "600 K": [-391, -201, -57, null], "900 K": [-443, -249, -84, null]}, "conductivity_over_relaxation_time_1e18_per_ohm_m_s": {"300 K": [0.085, 0.84, 7.8, null], "600 K": [0.082, 0.82, 7.7, null], "900 K": [0.08, 0.8, 7.6, null]}, "fermi_level_above_the_conduction_band_bottom_eV": {"300 K": [-0.04, 0.04, 0.23, null], "600 K": [-0.13, 0.0, 0.22, null], "900 K": [-0.25, -0.06, 0.2, null]}, "conductivity_mass_in_electron_masses": {"300 K": [0.33, 0.34, 0.36, null], "600 K": [0.34, 0.34, 0.36, null], "900 K": [0.35, 0.35, 0.37, null]}, "seebeck_mass_in_electron_masses": {"300 K": [0.33, 0.33, 0.33, null], "600 K": [0.33, 0.33, 0.34, null], "900 K": [0.33, 0.33, 0.34, null]}, "highest_power_factor_over_relaxation_time_1e10_W_per_m_K2_s": {"300 K": 2.4, "600 K": 6.5, "900 K": 12}, "doping_at_that_power_factor_per_cm3": {"300 K": 2e+19, "600 K": 4e+19, "900 K": 9e+19}, "seebeck_coefficient_at_that_power_factor_microvolt_per_K": {"300 K": -131, "600 K": -135, "900 K": -134}, "gap_of_these_bands_eV": 4.94}, "structure": {"cell": {"a": 4.076}, "sites": [["Rb", "1a", 0, 0, 0], ["Br", "1b", 0.5, 0.5, 0.5]], "relaxed_in": "r²SCAN+rVV10", "starting_structure": "a calculated one from the Materials Project"}, "ground_state": {"method": "r²SCAN+rVV10", "program": "dft", "energy_above_hull_meV_per_atom": 0, "magnetic_order": "none"}, "notes_on_the_results": {"notes": ["The bands have a gap of 4.94 eV, against a gap of 4.97 eV without spin–orbit coupling.", "Within 0.3 eV of their bottom, the conduction bands have minima at Γ (one valley).", "A null Seebeck coefficient at one doping is where the Fermi level would lie over 0.5 eV beyond the gap, which wasn't calculated."]}, "run_times": {"this_property": ["r²SCAN single point, 2 runs (2 atoms): 3 s (128 k-points) and 4 s (9×9×9 k-mesh) on 4 vCPUs (AMD EPYC).", "r²SCAN single point with band energies, 2 runs (2 atoms, 128 k-points): 4 s (bands at 12 k-points) and 5 s (bands at 49 k-points) on 4 vCPUs (AMD EPYC).", "r²SCAN+SOC single point with band energies, 3 runs (2 atoms, 128 k-points): from 5 s (bands at 35 k-points) to 9 s (bands at 116 k-points) on 4 vCPUs (Intel Xeon), summing to 22 s.", "BoltzTraP2, band interpolation and Boltzmann transport (2 atoms, 6 bands, 148 irreducible k-points): 6 s on 4 vCPUs (AMD EPYC).", "BoltzTraP2, band interpolation and search for valleys (2 atoms, 6 bands, 148 irreducible k-points): 3 s on 4 vCPUs (AMD EPYC).", "Together these used 3.1 vCPU-minutes."]}}